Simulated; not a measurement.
{"formula": "Sr3Cu3(PO4)4", "space_group": "P2_1/c", "property": "magnetic ground state among collinear orders", "method": {"name": "r²SCAN+U (U = 3 eV on Cu)", "program": "dft", "known_error": "It can choose the wrong order, or give one to a crystal that really has none, and on three antiferromagnets of divalent Cu in our tests, r²SCAN with a U made the strongest coupling 1.3 to 1.9 times the measured one. Its competing phases and elements may have used one too. Put on one zero, their energies agreed within 0.13 meV per atom in nine of ten, but about one magnetic run in fifty ended in another state."}, "notes": ["The moments are spins alone, and a site's is that within a sphere whose radius is about 0.4 of its atom's shortest bond.", "A label such as Cu1 counts that element's sites, in the structure's order.", "In our tests on ten oxides and oxychlorides of divalent Cu, the gap in r²SCAN with a U missed measured ones by 0.4 eV on average, and was from 1.0 too narrow to 0.4 too wide."], "caution": "Some of these results are doubtful; see the notes after them.", "structure": {"cell": {"a": 9.234, "b": 4.944, "c": 17.363, "beta": 119.93}, "sites": [["Sr", "2a", 0, 0, 0], ["Sr", "4e", 0.3068, 0.0354, 0.2638], ["Cu", "2d", 0.5, 0, 0.5], ["Cu", "4e", 0.2037, 0.5315, 0.3788], ["P", "4e", 0.0313, 0.5225, 0.1633], ["P", "4e", 0.4389, 0.5107, 0.5874], ["O", "4e", 0.0205, 0.6705, 0.6438], ["O", "4e", 0.0916, 0.1323, 0.6091], ["O", "4e", 0.1393, 0.5742, 0.8513], ["O", "4e", 0.1719, 0.0185, 0.7622], ["O", "4e", 0.2693, 0.564, 0.5038], ["O", "4e", 0.4266, 0.191, 0.9187], ["O", "4e", 0.4356, 0.587, 0.6711], ["O", "4e", 0.4946, 0.2126, 0.5927]], "relaxed_in": "r²SCAN+U (U = 3 eV on Cu)", "starting_structure": "a calculated one from the Materials Project"}, "values": {"magnetic_order": "ferrimagnetic", "kind_of_order_is_decided_in_this_method": false, "net_moment_μB_per_formula_unit": 1.0, "magnetisation_T": 0.034, "site_moments_μB": {"Cu1": -0.72, "Cu2": 0.74, "O3": 0.04, "O4": 0.06, "O5": 0.04, "O8": -0.05}, "list_of_orders": [{"order": "spins opposed in all of the Cu1–Cu2 pairs at 3.40 Å, all at 3.62 Å, none of the Cu2–Cu2 pairs at 4.85 Å and all at 6.91 Å", "energy_meV_per_magnetic_atom": -5.2}, {"order": "the ground state's order (spins opposed in all of the Cu1–Cu2 pairs at 3.40 Å, all at 3.62 Å, none of the Cu2–Cu2 pairs at 4.85 Å and none at 6.91 Å)", "energy_meV_per_magnetic_atom": -5.2}, {"order": "spins opposed in all of the Cu1–Cu2 pairs at 3.40 Å, all at 3.62 Å, all of the Cu2–Cu2 pairs at 4.85 Å and all at 6.91 Å", "energy_meV_per_magnetic_atom": -5.1}, {"order": "parallel spins", "energy_meV_per_magnetic_atom": 0}]}, "ground_state": {"method": "r²SCAN+U", "program": "dft", "energy_above_hull_meV_per_atom": 0}, "notes_on_the_results": {"notes": ["By their coarse meshes of k-points, the list's energies can be several meV off.", "The magnetic order is undecided, since the lowest states are too close to rank with confidence. One of them has opposed spins and no net moment, and the values are for another. Spins are opposed in all of the Cu1–Cu2 pairs at 3.40 Å and in all at 3.62 Å.", "This is the lowest state found from 20 collinear starts. The list's distances and energies, per Cu, are from rougher runs with fewer k-points, on the structure relaxed from parallel spins. With the full k-points, and relaxed only where that promised a gain, this state lies 5.2 meV per Cu below parallel spins. Relaxing this order promised next to no gain, so its structure is the one to which the parallel start relaxed. The list leaves out further states, from −5.1 up.", "The electrons with a U may settle in several states, and this is the lowest that a search found in this cell."]}}